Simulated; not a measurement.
{"formula": "SrMnTaO5", "space_group": "C2/c", "property": "effective masses", "method": {"name": "r²SCAN+U without spin–orbit coupling or phonons, as the bare bands' conductivity masses, averaged over each edge's carriers at 300 K", "program": "The DFT code and BoltzTraP2 26.3.1"}, "notes": ["A carrier's mass is the harmonic mean over directions.", "The distance to the next band is the least at one k-point, among the states within 0.1 eV of the edge.", "The moments are held in their order, which a real crystal may have lost at 300 K. Another order, even of nearly the same energy, can halve or double a heavy mass.", "These masses can depend strongly on the U, and with the same U two codes differed by a quarter in one of our tests. Real carriers in such a crystal may hop as small polarons, which are left out.", "Coordinates of k are in the reciprocal axes of the conventional cell.", "The remaining notes are on the crystal's structure and ground state.", "In our tests on oxides, the gap in r²SCAN with a U missed measured ones by 0.5 eV on average, and was about as often too wide as too narrow.", "r²SCAN+U can choose the wrong magnetic order, or give one to a crystal that really has none."], "caution": "Some of these results are doubtful; see the notes after them.", "values": {"electron_mass_mₑ": 5.6, "electron_masses_by_direction_mₑ": {"along b": 2.9, "at 8° from the normal to the bc plane": 7.8, "at 8° from c": 16}, "electron_density_of_states_mass_mₑ": 8.4, "effective_density_of_conduction_states_at_300_K_per_cm3": 6.1e+20, "conduction_bottom_at": "zone-boundary point k = (0, 1, 0.5)", "distance_to_the_next_conduction_band_of_its_spin_eV": 1.9, "hole_mass_mₑ": 4.1, "hole_masses_by_direction_mₑ": {"at 16° from the normal to the ab plane": 1.9, "along b": 8.5, "at 16° from a": 12}, "hole_density_of_states_mass_mₑ": 5.7, "effective_density_of_valence_states_at_300_K_per_cm3": 3.4e+20, "valence_top_at": "Γ", "distance_to_the_next_valence_band_of_its_spin_eV": 0.11}, "structure": {"cell": {"a": 6.428, "b": 9.524, "c": 7.488, "beta": 110.08}, "sites": [["Sr", "4e", 0, 0.3253, 0.25], ["Mn", "4e", 0, 0.6728, 0.25], ["Ta", "4a", 0, 0, 0], ["O", "4e", 0, 0.0629, 0.25], ["O", "8f", 0.0693, 0.1986, 0.5877], ["O", "8f", 0.1791, 0.4575, 0.9243]], "relaxed_in": "r²SCAN+U (U = 1.7 eV on Mn)", "starting_structure": "a calculated one from the Alexandria database"}, "ground_state": {"method": "r²SCAN+U", "program": "dft", "energy_above_hull_meV_per_atom": 100, "magnetic_order": "antiferromagnetic"}, "notes_on_the_results": {"notes": ["The gap of these bands, 1.51 eV, is well under HSE06's, 2.89, but HSE06 can overstate the gaps of such compounds, so either may be the nearer."], "on_the_method": {"known_error": "We have no test on magnets or on bands as narrow as its electrons' and holes', whose masses depend strongly on the functional and the U, and whose real carriers often hop as small polarons."}}, "run_times": {"this_property": ["r²SCAN+U single point with band energies, 5 runs (16 atoms, 192 k-points, spin-polarised): from 31 s (bands at 72 k-points) to 86 s (bands at 320 k-points) on 16 vCPUs (AMD EPYC), summing to 5.5 min.", "BoltzTraP2, band interpolation and Boltzmann transport (16 atoms, 6 bands, 589 irreducible k-points): 10 s on 4 vCPUs (AMD EPYC).", "Together these used 89 vCPU-minutes."]}}